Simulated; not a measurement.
{"formula": "EuNiAl4Si2", "space_group": "P4/mmm", "property": "Bader charges", "method": {"name": "r²SCAN, with Bader's analysis of the density", "program": "our DFT code", "known_error": "In our tests on over 100 crystals, our DFT code's and VASP's mean charges of an element differed by 0.01 e in the median, and by about 0.3 e at most, in perchlorates, where our DFT code's match a calculation with all the electrons."}, "notes": ["A Bader charge is not an oxidation state: in a salt it's usually smaller, and in an alloy it also counts how the atoms share the space.", "Our own script averages the atoms' charges, and gives any maximum of the density on a bond between two like atoms of a non-metal or metalloid to those atoms.", "Electrons between the atoms, as in an electride, count as an atom's unless the density has a maximum there.", "The remaining notes are on the crystal's structure and ground state.", "r²SCAN puts Eu's filled 4f levels too high, which narrows the gap of a compound of divalent Eu or closes it, and its volume can be 5% too small.", "r²SCAN can choose the wrong magnetic order in a metal."], "structure": {"cell": {"a": 4.131, "c": 8.046}, "sites": [["Eu", "1a", 0, 0, 0], ["Ni", "1b", 0, 0, 0.5], ["Al", "4i", 0, 0.5, 0.3369], ["Si", "2h", 0.5, 0.5, 0.1459]], "relaxed_in": "r²SCAN", "starting_structure": "a calculated one, made by putting other elements into a structure from the Materials Project or the Crystallography Open Database and relaxing it with the learned potential PET-OMat"}, "values": {"mean_charges_e": {"Eu": 1.27, "Ni": -3.84, "Al": 1.67, "Si": -2.06}, "mean_basin_volumes_Å3": {"Eu": 18.9, "Ni": 30.5, "Al": 8.3, "Si": 27.3}}, "ground_state": {"method": "r²SCAN", "program": "our DFT code", "energy_above_hull_meV_per_atom": 0, "magnetic_order": "ferromagnetic"}, "run_times": {"this_property": ["Our DFT code, r²SCAN single point with Bader charges (8 atoms, 648 k-points, spin-polarised): 82 s on 4 vCPUs (Intel Xeon)."]}}